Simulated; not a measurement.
{"reaction": "Ba(dmap)2 → Ba(dmap) + dmap", "what": "Loss of dmap from bis(1-dimethylamino-2-propoxo)barium as a radical, in the gas", "ligands": {"dmap": "1-dimethylamino-2-propoxo"}, "about": "Each species is calculated as one uncharged molecule in vacuum, in its lowest form found, whatever its form in a real solid, liquid or vapour. Molecules are chosen to fill series, and some have never been made.", "series": ["Loss of dmap from M(dmap)2 as a radical, in the gas", "Loss of X from BaX2 as a radical, in the gas"], "method": {"program": "The DFT code, in Gaussian basis sets, with all electrons and scalar relativity (X2C).", "structures": "Shapes, conformers and spins were searched with the learned potential OrbMol-v2. The lowest few of each spin were then relaxed in PBE0-D3(BJ), which also gave the harmonic vibrations. That used x2c-TZVPPall on C and H, and the energies' basis on other atoms.", "energies": "Single points on those structures, each with a search for lower electronic states, in x2c-TZVPPall (quadruple zeta from K on) with added diffuse functions, and with no counterpoise correction. Open shells are unrestricted, and so is a singlet where that lowers it. Each species has the spin that is lowest in ωB97M-V, which is the main method. ωB97M(2) is a double hybrid.", "CCSD(T)": "On restricted Hartree–Fock orbitals, in x2c-TZVPPall, plus MP2's change on going to x2c-QZVPPall with added diffuse functions. Hf to Hg instead have cc-pwCVTZ-PP and cc-pwCVQZ-PP, with core potentials. The valence is correlated, with any shells just under it, and the rest is frozen. It isn't extrapolated to a complete basis.", "thermal_terms": "An ideal gas at 1 bar, of rigid rotors with PBE0-D3(BJ)'s unscaled harmonic vibrations. The entropy of modes under about 100 cm⁻¹ is damped by Grimme's formula. Only one conformer counts, so entropies and free energies of floppy molecules are rough. All the methods share these terms, and the spin–orbit shift.", "charges_and_bond_orders": "Intrinsic charges and spin populations come from the DFT code's own form of intrinsic atomic orbitals, and bond orders are Wiberg–Mayer indices in similar orbitals.", "spin_orbit_coupling": "Its shift is that of self-consistent two-component PBE0, in a triple-zeta basis with spin–orbit core potentials on heavy atoms. A light degenerate radical has its first-order lowering instead, and a free F, Cl or Br atom has its hydride's shift plus that lowering (an atom's from the DFT code's built-in PBE atom)."}, "check_against_measurements": "This reaction counts as unchecked, as the check had too few cases like it. On 36 measured main-group bond enthalpies (nearly all to H, halogens or alkyls, and none of them to Ga or In), ωB97M-V is off by a mean of 10 kJ/mol (3.1%), and passes the marks that were set beforehand.", "check_of_the_search": "Of 139 random reactions that were searched again, with 2.5 times the effort and other random starts, 0 of 263 species and 2 of 32 saddles came out over 4 kJ/mol lower. The largest fall in a barrier was 41 kJ/mol (13%). The reaction enthalpies moved by a mean of 0.1 kJ/mol (0.04%). That leaves out 1 whose repeat hadn't ended.", "products_less_reactants": {"enthalpy_at_298_K_kJ_per_mol": {"ωB97M-V": 442.8, "PBE0-D3(BJ)": 406.1, "r²SCAN-D4": 394.1, "ωB97M(2)": 431.5, "CCSD(T)": 441.6}, "agreement": "The 5 values agree on its sign. They span 49 kJ/mol, or 11% of ωB97M-V's.", "its_parts_kJ_per_mol": {"ωB97M-V electronic energy": 449.5, "spin–orbit shift": 0.4, "PBE0-D3(BJ) zero-point energy": -6.4, "heating to 298 K": -0.7}, "PBE0-D3(BJ)_entropy_at_298_K_J_per_mol_K": 217, "ωB97M-V_Gibbs_energy_at_1_bar_kJ_per_mol": {"298 K": 378, "500 K": 331, "700 K": 284}, "D3(BJ)_dispersion's_part_of_PBE0's_value_kJ_per_mol": 25.2}, "the_broken_bond_in_PBE0-D3(BJ)": {"ligand": "dmap", "binds": "by 2 of its 2 possible donor atoms", "distances_Å": {"Ba–O": 2.34, "Ba–N": 2.874}, "sum_of_those_bonds'_orders": 0.37, "ligand's_intrinsic_charge_e": -0.94, "ligand's_Bader_charge_e": -0.78, "electronic_energy_to_part_the_unrelaxed_fragments_kJ_per_mol": 452, "their_relaxation_afterwards_kJ_per_mol": {"the rest": -6, "the ligand": -34}}, "ceilings_on_the_rate": {"method": "A rough ceiling, as no path was searched: the equilibrium constant, times the rate at which the two products would rejoin if every collision of hard spheres 5 Å across did so, and at most kT/h. A barrier to rejoining, a change of spin or the need to line up makes the real rate lower, perhaps by powers of ten. It's the forward rate alone, in the high-pressure limit, so a small molecule at a reactor's pressure can be far slower, and a surface far faster. The rates aren't checked against measurements, and an error of 10 kJ/mol changes one 8-fold at 300 °C. The methods share their entropies, whose error can be tenfold too, and isn't in the spread.", "200 °C": {"log10_of_the_rate_per_s": {"ωB97M-V": -27.6, "PBE0-D3(BJ)": -23.5, "r²SCAN-D4": -22.2, "ωB97M(2)": -26.3, "CCSD(T)": -27.4}, "spread_across_methods_in_powers_of_ten": 5.4, "in_ωB97M-V": {"set_by": "the products' parting", "ΔH_kJ_per_mol": 441, "log10_of_the_prefactor_of_exp(−ΔH/RT)_per_s": 21.1}}, "300 °C": {"log10_of_the_rate_per_s": {"ωB97M-V": -19.0, "PBE0-D3(BJ)": -15.6, "r²SCAN-D4": -14.5, "ωB97M(2)": -18.0, "CCSD(T)": -18.9}, "spread_across_methods_in_powers_of_ten": 4.4, "in_ωB97M-V": {"set_by": "the products' parting", "ΔH_kJ_per_mol": 440, "log10_of_the_prefactor_of_exp(−ΔH/RT)_per_s": 21.1}}, "400 °C": {"log10_of_the_rate_per_s": {"ωB97M-V": -12.9, "PBE0-D3(BJ)": -10.1, "r²SCAN-D4": -9.2, "ωB97M(2)": -12.1, "CCSD(T)": -12.9}, "spread_across_methods_in_powers_of_ten": 3.8, "in_ωB97M-V": {"set_by": "the products' parting", "ΔH_kJ_per_mol": 438, "log10_of_the_prefactor_of_exp(−ΔH/RT)_per_s": 21.1}}}, "species": [{"species": "Ba(dmap)2", "name": "bis(1-dimethylamino-2-propoxo)barium", "formula": "C10H24BaN2O2", "spin": "singlet", "starts_relaxed": {"by the learned potential": 32, "by DFT, until clearly higher": 3}, "in_PBE0-D3(BJ)": {"bonds_to_the_centre": [{"ligand": "dmap", "count": 2, "binds": "by 2 of its 2 possible donor atoms", "distances_Å": {"Ba–O": 2.34, "Ba–N": 2.874}, "sum_of_those_bonds'_orders": 0.37, "ligand's_intrinsic_charge_e": -0.94}], "angles_degrees": {"N–Ba–N": [123], "N–Ba–O": [64, 85], "O–Ba–O": [112]}, "centre's_charge_e": {"intrinsic": 1.88, "Bader": 1.55}, "dipole_moment_D": 4.81, "highest_filled_level_eV": -5.68, "orbital_gap_eV": 4.91, "zero_point_energy_kJ_per_mol": 896.6, "entropy_at_298_K_J_per_mol_K": 599, "strongest_harmonic_infrared_bands_[cm⁻¹,km/mol]": [[1180, 182], [2872, 246], [2941, 124], [2969, 391], [3101, 120]], "atoms_Å": "Ba 0.000 0.000 0.000; O 0.509 -1.719 -1.504; C 0.523 -3.070 -1.264; C 1.831 -3.721 -1.701; C 0.302 -3.359 0.225; N -0.836 -2.634 0.791; C -0.863 -2.785 2.235; C -2.088 -3.058 0.198; H -0.283 -3.581 -1.829; H 1.832 -4.803 -1.533; H 1.992 -3.535 -2.764; H 2.669 -3.284 -1.150; H 0.188 -4.444 0.400; H 1.191 -3.030 0.773; H 0.049 -2.363 2.659; H -0.955 -3.839 2.540; H -1.716 -2.240 2.649; H -2.277 -4.133 0.351; H -2.916 -2.506 0.650; H -2.081 -2.862 -0.874; O 1.323 -0.080 1.928; C 2.693 -0.087 2.008; C 3.216 -1.232 2.869; C 3.319 -0.194 0.613; N 2.752 0.754 -0.347; C 3.229 0.462 -1.687; C 3.040 2.125 0.022; H 3.067 0.848 2.473; H 2.911 -2.191 2.441; H 2.790 -1.157 3.870; H 4.307 -1.222 2.954; H 4.416 -0.073 0.665; H 3.117 -1.197 0.223; H 4.327 0.529 -1.760; H 2.908 -0.540 -1.974; H 2.802 1.174 -2.397; H 4.123 2.322 0.076; H 2.614 2.805 -0.720; H 2.604 2.351 0.995"}}, {"species": "Ba(dmap)", "name": "(1-dimethylamino-2-propoxo)barium", "formula": "C5H12BaNO", "spin": "doublet", "⟨S²⟩_in_ωB97M-V": 0.75, "starts_relaxed": {"by the learned potential": 24, "by DFT, until clearly higher": 1}, "in_PBE0-D3(BJ)": {"bonds_to_the_centre": [{"ligand": "dmap", "count": 1, "binds": "by 2 of its 2 possible donor atoms", "distances_Å": {"Ba–O": 2.249, "Ba–N": 2.874}, "sum_of_those_bonds'_orders": 0.41, "ligand's_intrinsic_charge_e": -0.99}], "angles_degrees": {"N–Ba–O": [64]}, "centre's_charge_e": {"intrinsic": 0.99, "Bader": 0.8}, "centre's_intrinsic_spin_population": 0.95, "dipole_moment_D": 2.63, "highest_filled_level_eV": -2.87, "orbital_gap_eV": 1.68, "zero_point_energy_kJ_per_mol": 448.7, "entropy_at_298_K_J_per_mol_K": 432, "strongest_harmonic_infrared_bands_[cm⁻¹,km/mol]": [[1122, 61], [1180, 99], [1493, 118], [2960, 61], [2981, 219]], "atoms_Å": "Ba 0.000 0.000 0.000; O 0.563 1.595 1.483; C 1.417 2.676 1.420; C 2.243 2.826 2.688; C 2.348 2.531 0.215; N 1.636 2.141 -1.003; C 0.696 3.165 -1.426; C 2.575 1.846 -2.070; H 0.843 3.613 1.298; H 2.841 1.926 2.853; H 2.912 3.689 2.640; H 1.579 2.951 3.544; H 2.920 3.459 0.046; H 3.070 1.737 0.435; H -0.058 3.327 -0.655; H 0.192 2.846 -2.341; H 1.198 4.124 -1.627; H 2.038 1.512 -2.960; H 3.179 2.725 -2.342; H 3.253 1.049 -1.757"}}, {"species": "dmap", "name": "1-dimethylamino-2-propoxyl radical", "formula": "C5H12NO", "smiles": "C[C@H]([O])CN(C)C", "spin": "doublet", "⟨S²⟩_in_ωB97M-V": 0.758}], "run_times": ["search over shapes, conformers and spins, with the learned potential OrbMol-v2, 3 runs (19 to 39 atoms): 47 to 271 s each on 4 vCPUs (AMD EPYC).", "PBE0-D3(BJ) relaxations and vibrations, in the DFT code (39 atoms): 915 s on 16 vCPUs (AMD EPYC).", "single points in four functionals, with PBE0's charges and bond orders, in the DFT code (39 atoms): 398 s on 16 vCPUs (AMD EPYC).", "PBE0-D3(BJ) relaxations and vibrations, in the DFT code, 2 runs (19 to 20 atoms): 68 to 615 s each on 8 vCPUs (AMD EPYC).", "single points in four functionals, with PBE0's charges and bond orders, in the DFT code, 2 runs (19 to 20 atoms): 81 to 666 s each on 8 vCPUs (AMD EPYC).", "PBE0 single points without and with spin–orbit coupling, in the DFT code (39 atoms): 39 s on 16 vCPUs (AMD EPYC).", "CCSD(T) in a triple-zeta basis, and MP2 in a quadruple-zeta one, in the DFT code, 2 runs (20 to 39 atoms): 79 to 169 s each on one H200.", "PBE0 single points without and with spin–orbit coupling, in the DFT code (20 atoms): 187 s on 8 vCPUs (AMD EPYC).", "PBE0 single points without and with spin–orbit coupling, in the DFT code (19 atoms): 89 s on 4 vCPUs (AMD EPYC).", "CCSD(T) in a triple-zeta basis, and MP2 in a quadruple-zeta one, in the DFT code, in which at least one calculation stopped for want of memory (19 atoms): 91 s on 16 vCPUs (AMD EPYC).", "CCSD(T) in a triple-zeta basis, and MP2 in a quadruple-zeta one, in the DFT code (19 atoms): 592 s on 32 vCPUs (AMD EPYC).", "PBE0-D3(BJ) single points of the two unrelaxed fragments, in the DFT code (20 atoms): 31 s on 16 vCPUs (AMD EPYC)."]}